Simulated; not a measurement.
{"formula": "Sc6BS5", "space_group": "C2/m", "property": "electric field gradients and quadrupole couplings", "method": {"name": "r²SCAN", "program": "dft", "known_error": "In our tests on 74 crystals, 83 quadrupole couplings of various elements lay typically 10% from the measured ones, and within 25% four times in five, though small ones can be far off."}, "notes": ["The gradients are for atoms at rest. Vzz is the tensor's principal value of largest size. A coupling is the size of eQVzz/h, for the isotope's tabulated quadrupole moment Q (Stone, IAEA, INDC(NDS)-0833, 2021). A site's number counts its element's sites in the structure's order."], "caution": "Some of these results are doubtful; see the notes after them.", "structure": {"cell": {"a": 6.346, "b": 10.977, "c": 6.351, "beta": 109.42}, "sites": [["Sc", "4i", 0.2287, 0, 0.7671], ["Sc", "8j", 0.2307, 0.1537, 0.2321], ["B", "2a", 0, 0, 0], ["S", "2d", 0, 0.5, 0.5], ["S", "4g", 0, 0.334, 0], ["S", "4h", 0, 0.1717, 0.5]], "relaxed_in": "r²SCAN", "starting_structure": "a guess, made by putting other elements into another crystal's structure, and relaxing or resizing it with learned potentials"}, "values": {"sites": {"Sc1": {"Vzz_1e21_V_per_m2": -2.5, "asymmetry": 0.02, "isotope": "45Sc", "quadrupole_coupling_size_MHz": 13.3, "highest_NQR_line_MHz": 2.85}, "Sc2": {"Vzz_1e21_V_per_m2": -2.56, "asymmetry": 0.03, "isotope": "45Sc", "quadrupole_coupling_size_MHz": 13.6, "highest_NQR_line_MHz": 2.92}, "B": {"Vzz_1e21_V_per_m2": -0.04}, "S1": {"Vzz_1e21_V_per_m2": 2.08, "asymmetry": 0.47, "isotope": "33S", "quadrupole_coupling_size_MHz": 3.48, "highest_NQR_line_MHz": 1.8}, "S2": {"Vzz_1e21_V_per_m2": -0.4, "asymmetry": 0.17, "isotope": "33S", "quadrupole_coupling_size_MHz": 0.67, "highest_NQR_line_MHz": 0.337}, "S3": {"Vzz_1e21_V_per_m2": -1.14, "asymmetry": 0.09, "isotope": "33S", "quadrupole_coupling_size_MHz": 1.91, "highest_NQR_line_MHz": 0.958}}}, "ground_state": {"method": "r²SCAN", "program": "dft", "energy_above_hull_meV_per_atom": 0, "magnetic_order": "none"}, "notes_on_the_results": {"notes": ["By Löwdin's projections, B's p orbital along the axis of Vzz holds 0.99 electrons, and the two across it 0.99 each on average. These counts move charge from anions to cations, so they compare only between sites with like neighbours, and to about 0.03 electron. In our tests an imbalance of under 0.2 electron followed the gradient poorly.", "At Sc1, Sc2, S1, S2 and S3, a coarser mesh of k-points may change the gradient by up to a quarter, or by 0.04 × 10²¹ V/m² where it is small.", "At B the asymmetry comes out as 0.94, with Vzz at 39° to its shortest bond (to Sc), and 11B's coupling and highest NQR line as 0.035 and 0.02 MHz. Only Vzz is given as a value, and it shows only that the gradient is near zero, since in a metal so small a one may be mostly the k-mesh's noise.", "Where the asymmetry is near 1, Vzz's sign and axis say little."]}, "run_times": {"this_property": ["r²SCAN single point with electric field gradients, 2 runs (12 atoms): 14 s (8×8×8 k-mesh) and 20 s (864 k-points) on 16 vCPUs (AMD EPYC).", "r²SCAN single point (12 atoms, 8×8×8 k-mesh): 14 s on 16 vCPUs (AMD EPYC).", "Together these used 13 vCPU-minutes."]}}